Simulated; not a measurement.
{"formula": "CsFeF4", "space_group": "P4/nmm", "property": "refractive index and optical absorption", "method": {"name": "r²SCAN+U by independent particles, moved to HSE06's gap, without excitons, local fields, phonons or spin–orbit coupling", "program": "dft", "known_error": "We have no test on magnets, and in our tests on 54 other crystals with direct gaps over 1.2 eV, it missed the refractive index measured below the gap by 3% on average."}, "notes": ["In a magnet one shift for all transitions is crude, and those within an ion's own shell, which colour many such crystals, are missing.", "The onsets share the error of HSE06's gap. In our tests on 44 magnetic insulators of 3d metals, HSE06 missed the measured gap, mostly an edge of absorption, by 0.7 eV on average, and was usually too wide.", "The remaining notes are on the crystal's structure and ground state.", "In our tests on five chlorides and bromides, the gap in r²SCAN with a U was up to 1.5 eV too narrow. We have tested no fluoride, whose gap may be several eV too narrow.", "r²SCAN+U can choose the wrong magnetic order, or give one to a crystal that really has none."], "structure": {"origin_choice": 2, "cell": {"a": 7.827, "c": 6.523}, "sites": [["Cs", "2a", 0.75, 0.25, 0], ["Cs", "2c", 0.25, 0.25, 0.0533], ["Fe", "4e", 0, 0, 0.5], ["F", "8i", 0.25, 0.5024, 0.4567], ["F", "8j", 0.0274, 0.0274, 0.7842]], "relaxed_in": "r²SCAN+U (U = 2.5 eV on Fe)", "starting_structure": "a calculated one from the Materials Project"}, "values": {"refractive_index_at_long_wavelengths": 1.56, "electronic_permittivity": 2.44, "refractive_index_at_589_nm": 1.58, "refractive_index_at_589_nm_by_polarisation": {"across c": 1.57, "along c": 1.6}, "birefringence_at_long_wavelengths": 0.027, "birefringence_at_589_nm": 0.03, "abbe_number": 44, "onset_of_direct_absorption_at_1_per_μm_eV": 5.09, "onset_above_band_gap_eV": 0.21, "onset_of_direct_absorption_at_10_per_μm_eV": 5.7, "direct_absorption_at_589_nm_per_μm": 0, "efficiency_of_an_ideal_solar_cell_0.5_μm_thick_by_direct_absorption_percent": 0.0}, "ground_state": {"method": "r²SCAN+U", "program": "dft", "energy_above_hull_meV_per_atom": 0, "magnetic_order": "antiferromagnetic"}, "notes_on_the_results": {"notes": ["Every transition is moved up by 1.30 eV, which makes the least direct gap 4.88 eV, as in HSE06. That is also its band gap, to within 0.02 eV.", "The transition across r²SCAN+U's least direct gap is forbidden or nearly so: its Kane energy 2|p|²/m is under 0.01 eV. The first transition at that point whose mean Kane energy is 1 eV or more lies 0.82 eV higher.", "The polarisations' onsets lie close together: their spread, from where one reaches 1 per μm to where all do, is 0.03 eV.", "Up to 12 eV, the mean ε₂, smoothed, has 5 peaks, of which the lowest in energy and the most prominent are 0.15 at 5.2 eV, 2.4 at 6.4 eV, 1.5 at 7.9 eV and 0.62 at 8.9 eV."]}, "run_times": {"this_property": ["HSE06 single point with band energies (48 atoms, 8 k-points, bands at 3 k-points, spin-polarised): 93 s on 32 vCPUs (AMD EPYC).", "r²SCAN+U single point with independent-particle optics, 2 runs (48 atoms, 75 k-points, spin-polarised): 62 s (1 k-point for the optics, 129 empty bands) and 49 min (201 empty bands) on 16 vCPUs (AMD EPYC).", "Together these used 14 vCPU-hours."]}}